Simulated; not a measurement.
{"formula": "Sr2Mg2Sb3", "space_group": "C2/m", "property": "electric field gradients and quadrupole couplings", "method": {"name": "r²SCAN+rVV10", "program": "dft", "known_error": "In our tests on 74 crystals, 83 quadrupole couplings of various elements lay typically 10% from the measured ones, and within 25% four times in five, though small ones can be far off."}, "notes": ["The gradients are for atoms at rest. Vzz is the tensor's principal value of largest size. A coupling is the size of eQVzz/h, for the isotope's tabulated quadrupole moment Q (Stone, IAEA, INDC(NDS)-0833, 2021). A site's number counts its element's sites in the structure's order.", "Spin–orbit coupling is left out, which can move the gradients at and beside Sb. In our tests it moved some heavy elements' by next to nothing, and Bi's in Bi₂Se₃ by over half.", "The remaining notes are on the crystal's structure and ground state.", "Without spin–orbit coupling, a narrow gap in r²SCAN+rVV10 of a compound of Sb, Te, Hg or Tl can be too wide as well as too narrow."], "caution": "Some of these results are doubtful; see the notes after them.", "structure": {"cell": {"a": 17.389, "b": 4.718, "c": 13.083, "beta": 125.79}, "sites": [["Sr", "4i", 0.1091, 0, 0.4581], ["Sr", "4i", 0.233, 0, 0.832], ["Mg", "4i", 0.0859, 0, 0.1568], ["Mg", "4i", 0.4582, 0, 0.1834], ["Sb", "4i", 0.1197, 0, 0.9678], ["Sb", "4i", 0.3435, 0, 0.6894], ["Sb", "4i", 0.4179, 0, 0.3719]], "relaxed_in": "r²SCAN+rVV10", "starting_structure": "a calculated one from the Alexandria database"}, "values": {"sites": {"Sr1": {"Vzz_1e21_V_per_m2": 1.8, "asymmetry": 0.29, "isotope": "87Sr", "quadrupole_coupling_size_MHz": 13.2, "highest_NQR_line_MHz": 2.19}, "Sr2": {"Vzz_1e21_V_per_m2": 1.54, "asymmetry": 0.77, "isotope": "87Sr", "quadrupole_coupling_size_MHz": 11.4, "highest_NQR_line_MHz": 1.8}, "Mg1": {"Vzz_1e21_V_per_m2": 0.6, "asymmetry": 0.3, "isotope": "25Mg", "quadrupole_coupling_size_MHz": 2.88, "highest_NQR_line_MHz": 0.849}, "Mg2": {"Vzz_1e21_V_per_m2": 0.4, "asymmetry": 0.97, "isotope": "25Mg", "quadrupole_coupling_size_MHz": 1.9, "highest_NQR_line_MHz": 0.506}, "Sb1": {"Vzz_1e21_V_per_m2": 3.83, "asymmetry": 0.13, "Vzz_axis": "at 48° to its shortest bond (to Mg)", "isotope": "121Sb", "quadrupole_coupling_size_MHz": 50.3, "highest_NQR_line_MHz": 15.0}, "Sb2": {"Vzz_1e21_V_per_m2": -5.37, "asymmetry": 0.42, "Vzz_axis": "along c", "isotope": "121Sb", "quadrupole_coupling_size_MHz": 70.5, "highest_NQR_line_MHz": 20.5}, "Sb3": {"Vzz_1e21_V_per_m2": 43.4, "asymmetry": 0.23, "Vzz_axis": "towards a neighbouring Sb", "isotope": "121Sb", "quadrupole_coupling_size_MHz": 570, "highest_NQR_line_MHz": 169}}}, "ground_state": {"method": "r²SCAN+rVV10", "program": "dft", "energy_above_hull_meV_per_atom": 15, "magnetic_order": "none"}, "notes_on_the_results": {"notes": ["By Löwdin's projections, Sb1's p orbital along the axis of Vzz holds 1.50 electrons, and the two across it 1.55 each on average; Sb2's p orbital along the axis of Vzz holds 1.51 electrons, and the two across it 1.49 each on average; Sb3's p orbital along the axis of Vzz holds 0.97 electrons, and the two across it 1.48 each on average. These counts move charge from anions to cations, so they compare only between sites with like neighbours, and to about 0.03 electron. In our tests such counts followed large changes of a gradient, but not always those of about 10%.", "Where the asymmetry is near 1, Vzz's sign and axis say little."]}, "run_times": {"this_property": ["r²SCAN+rVV10 single point with electric field gradients (14 atoms, 108 k-points): 12 s on 16 vCPUs (AMD EPYC).", "r²SCAN+rVV10 single point (14 atoms, 108 k-points): 17 s on 16 vCPUs (AMD EPYC).", "Together these used 7.7 vCPU-minutes."]}}